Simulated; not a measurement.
{"reaction": "Bi(CF3)Cl2 → BiCl2 + CF3", "what": "Loss of CF3 from dichloro(trifluoromethyl)bismuth as a radical, in the gas", "ligands": {"CF3": "trifluoromethyl"}, "about": "Each species is calculated as one uncharged molecule in vacuum, in its lowest form found, whatever its form in a real solid, liquid or vapour. Molecules are chosen to fill series, and some have never been made.", "series": ["Loss of CF3 from M(CF3)Cl2 as a radical, in the gas", "Loss of X from BiCl2X as a radical, in the gas", "Loss of CF3 from Bi(CF3)Z2 as a radical, in the gas"], "method": {"program": "The DFT code, in Gaussian basis sets, with all electrons and scalar relativity (X2C).", "structures": "Shapes, conformers and spins were searched with the learned potential OrbMol-v2. The lowest few of each spin were then relaxed in PBE0-D3(BJ), which also gave the harmonic vibrations. That used x2c-TZVPPall on C and H, and the energies' basis on other atoms.", "energies": "Single points on those structures, each with a search for lower electronic states, in x2c-TZVPPall (quadruple zeta from K on) with added diffuse functions, and with no counterpoise correction. Open shells are unrestricted, and so is a singlet where that lowers it. Each species has the spin that is lowest in ωB97M-V, which is the main method. ωB97M(2) is a double hybrid.", "CCSD(T)": "On restricted Hartree–Fock orbitals, in x2c-TZVPPall, plus MP2's change on going to x2c-QZVPPall with added diffuse functions. Hf to Hg instead have cc-pwCVTZ-PP and cc-pwCVQZ-PP, with core potentials. The valence is correlated, with any shells just under it, and the rest is frozen. It isn't extrapolated to a complete basis.", "thermal_terms": "An ideal gas at 1 bar, of rigid rotors with PBE0-D3(BJ)'s unscaled harmonic vibrations. The entropy of modes under about 100 cm⁻¹ is damped by Grimme's formula. Only one conformer counts, so entropies and free energies of floppy molecules are rough. All the methods share these terms, and the spin–orbit shift.", "charges_and_bond_orders": "Intrinsic charges and spin populations come from the DFT code's own form of intrinsic atomic orbitals, and bond orders are Wiberg–Mayer indices in similar orbitals.", "spin_orbit_coupling": "Its shift is that of self-consistent two-component PBE0, in a triple-zeta basis with spin–orbit core potentials on heavy atoms. A light degenerate radical has its first-order lowering instead, and a free F, Cl or Br atom has its hydride's shift plus that lowering (an atom's from the DFT code's built-in PBE atom)."}, "check_against_measurements": "This reaction counts as unchecked, as the check had too few cases like it. On 36 measured main-group bond enthalpies (nearly all to H, halogens or alkyls, and none of them to Ga or In), ωB97M-V is off by a mean of 10 kJ/mol (3.1%), and passes the marks that were set beforehand.", "check_of_the_search": "Of 139 random reactions that were searched again, with 2.5 times the effort and other random starts, 0 of 263 species and 2 of 32 saddles came out over 4 kJ/mol lower. The largest fall in a barrier was 41 kJ/mol (13%). The reaction enthalpies moved by a mean of 0.1 kJ/mol (0.04%). That leaves out 1 whose repeat hadn't ended.", "products_less_reactants": {"enthalpy_at_298_K_kJ_per_mol": {"ωB97M-V": 186.2, "PBE0-D3(BJ)": 174.4, "r²SCAN-D4": 171.5, "ωB97M(2)": 187.7, "CCSD(T)": 186.6}, "agreement": "The 5 values agree on its sign. They span 16 kJ/mol, or 9% of ωB97M-V's.", "its_parts_kJ_per_mol": {"ωB97M-V electronic energy": 206.4, "spin–orbit shift": -15.7, "PBE0-D3(BJ) zero-point energy": -3.7, "heating to 298 K": -0.8}, "PBE0-D3(BJ)_entropy_at_298_K_J_per_mol_K": 172, "ωB97M-V_Gibbs_energy_at_1_bar_kJ_per_mol": {"298 K": 135, "500 K": 98, "700 K": 63}, "D3(BJ)_dispersion's_part_of_PBE0's_value_kJ_per_mol": 8.8}, "the_broken_bond_in_PBE0-D3(BJ)": {"ligand": "CF3", "distances_Å": {"Bi–C": 2.325}, "bond_order": 0.78, "relaxed_force_constant_N_per_m": 160, "ligand's_intrinsic_charge_e": -0.24, "ligand's_Bader_charge_e": -0.38, "electronic_energy_to_part_the_unrelaxed_fragments_kJ_per_mol": 207, "their_relaxation_afterwards_kJ_per_mol": {"the rest": 0, "the ligand": -13}}, "ceilings_on_the_rate": {"method": "A rough ceiling, as no path was searched: the equilibrium constant, times the rate at which the two products would rejoin if every collision of hard spheres 5 Å across did so, and at most kT/h. A barrier to rejoining, a change of spin or the need to line up makes the real rate lower, perhaps by powers of ten. It's the forward rate alone, in the high-pressure limit, so a small molecule at a reactor's pressure can be far slower, and a surface far faster. The rates aren't checked against measurements, and an error of 10 kJ/mol changes one 8-fold at 300 °C. The methods share their entropies, whose error can be tenfold too, and isn't in the spread.", "200 °C": {"log10_of_the_rate_per_s": {"ωB97M-V": -1.7, "PBE0-D3(BJ)": -0.4, "r²SCAN-D4": -0.1, "ωB97M(2)": -1.8, "CCSD(T)": -1.7}, "spread_across_methods_in_powers_of_ten": 1.8, "in_ωB97M-V": {"set_by": "the products' parting", "ΔH_kJ_per_mol": 183, "log10_of_the_prefactor_of_exp(−ΔH/RT)_per_s": 18.6}}, "300 °C": {"log10_of_the_rate_per_s": {"ωB97M-V": 1.9, "PBE0-D3(BJ)": 3.0, "r²SCAN-D4": 3.2, "ωB97M(2)": 1.8, "CCSD(T)": 1.9}, "spread_across_methods_in_powers_of_ten": 1.5, "in_ωB97M-V": {"set_by": "the products' parting", "ΔH_kJ_per_mol": 182, "log10_of_the_prefactor_of_exp(−ΔH/RT)_per_s": 18.5}}, "400 °C": {"log10_of_the_rate_per_s": {"ωB97M-V": 4.4, "PBE0-D3(BJ)": 5.3, "r²SCAN-D4": 5.5, "ωB97M(2)": 4.3, "CCSD(T)": 4.4}, "spread_across_methods_in_powers_of_ten": 1.3, "in_ωB97M-V": {"set_by": "the products' parting", "ΔH_kJ_per_mol": 180, "log10_of_the_prefactor_of_exp(−ΔH/RT)_per_s": 18.4}}}, "species": [{"species": "Bi(CF3)Cl2", "name": "dichloro(trifluoromethyl)bismuth", "formula": "CBiCl2F3", "spin": "singlet", "starts_relaxed": {"by the learned potential": 24, "by DFT, until clearly higher": 4}, "in_PBE0-D3(BJ)": {"bonds_to_the_centre": [{"ligand": "CF3", "count": 1, "distances_Å": {"Bi–C": 2.325}, "bond_order": 0.78, "relaxed_force_constant_N_per_m": 160, "ligand's_intrinsic_charge_e": -0.24}, {"ligand": "Cl", "count": 2, "distances_Å": {"Bi–Cl": 2.42}, "bond_order": 0.86, "relaxed_force_constant_N_per_m": 207, "ligand's_intrinsic_charge_e": -0.38}], "angles_degrees": {"C–Bi–Cl": [93], "Cl–Bi–Cl": [99]}, "centre's_charge_e": {"intrinsic": 1.0, "Bader": 1.41}, "dipole_moment_D": 3.65, "highest_filled_level_eV": -8.31, "orbital_gap_eV": 5.89, "zero_point_energy_kJ_per_mol": 40.7, "entropy_at_298_K_J_per_mol_K": 411, "strongest_harmonic_infrared_bands_[cm⁻¹,km/mol]": [[333, 62], [349, 27], [1115, 401], [1131, 209], [1190, 200]], "atoms_Å": "Bi 0.000 0.000 0.000; F 2.739 1.200 -0.576; C 1.501 1.438 -1.041; F 1.535 1.342 -2.363; F 1.194 2.707 -0.724; Cl -1.815 0.632 -1.471; Cl 0.809 -1.926 -1.222"}}, {"species": "BiCl2", "name": "bismuth dichloride", "formula": "BiCl2", "spin": "doublet", "⟨S²⟩_in_ωB97M-V": 0.753, "starts_relaxed": {"by the learned potential": 8, "by DFT, until clearly higher": 3}, "in_PBE0-D3(BJ)": {"bonds_to_the_centre": [{"ligand": "Cl", "count": 2, "distances_Å": {"Bi–Cl": 2.427}, "bond_order": 0.91, "relaxed_force_constant_N_per_m": 201, "ligand's_intrinsic_charge_e": -0.38}], "angles_degrees": {"Cl–Bi–Cl": [99]}, "centre's_charge_e": {"intrinsic": 0.76, "Bader": 1.06}, "centre's_intrinsic_spin_population": 0.92, "dipole_moment_D": 3.56, "highest_filled_level_eV": -6.25, "orbital_gap_eV": 2.89, "zero_point_energy_kJ_per_mol": 4.7, "entropy_at_298_K_J_per_mol_K": 319, "strongest_harmonic_infrared_bands_[cm⁻¹,km/mol]": [[106, 2], [327, 71], [347, 27]], "atoms_Å": "Bi 0.000 0.000 0.000; Cl 1.203 -1.969 0.754; Cl -2.207 -0.580 0.827"}}, {"species": "CF3", "name": "trifluoromethyl radical", "formula": "CF3", "smiles": "F[C](F)F", "spin": "doublet", "⟨S²⟩_in_ωB97M-V": 0.752}], "run_times": ["search over shapes, conformers and spins, with the learned potential OrbMol-v2, 3 runs (3 to 7 atoms): 9 to 20 s each on 4 vCPUs (AMD EPYC, Intel Xeon).", "PBE0-D3(BJ) relaxations and vibrations, in the DFT code, 3 runs (3 to 7 atoms): 25 to 685 s each on 4 vCPUs (AMD EPYC).", "single points in four functionals, with PBE0's charges and bond orders, in the DFT code, 3 runs (3 to 7 atoms): 10 to 104 s each on 4 vCPUs (AMD EPYC).", "PBE0 single points without and with spin–orbit coupling, in the DFT code, 3 runs (3 to 7 atoms): 5 to 20 s each on 4 vCPUs (AMD EPYC).", "CCSD(T) in a triple-zeta basis, and MP2 in a quadruple-zeta one, in the DFT code (7 atoms): 76 s on 16 vCPUs (AMD EPYC).", "CCSD(T) in a triple-zeta basis, and MP2 in a quadruple-zeta one, in the DFT code (3 atoms): 29 s on 8 vCPUs (AMD EPYC).", "CCSD(T) in a triple-zeta basis, and MP2 in a quadruple-zeta one, in the DFT code (4 atoms): 17 s on 4 vCPUs (AMD EPYC).", "PBE0-D3(BJ) single points of the two unrelaxed fragments, in the DFT code (3 atoms): 7 s on 4 vCPUs (AMD EPYC)."]}